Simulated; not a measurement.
{"formula": "NaW2O5(AsO4)", "space_group": "P2_12_12_1", "property": "elastic stiffness", "method": {"name": "r²SCAN, from the stresses under strains of about 1% with the atoms relaxed, at 0 K", "program": "dft", "known_error": "In our tests of r²SCAN on semiconductors and insulators without moments, the bulk modulus was typically 6% from the measured one (167 crystals), and the shear modulus 4%, mostly too high (57)."}, "notes": ["The constants are the independent ones, in Voigt's notation, with x along a and y in the plane of a and b.", "The first three moduli are a polycrystal's, as Hill's means of Reuss's and Voigt's bounds, and they give the sound speeds and the Debye temperature. The hydrostatic bulk modulus is a single crystal's, in the limit of zero pressure. The minimum conductivity is Cahill's estimate of what vibrations alone would carry in the same solid fully disordered, at high temperature, and isn't the crystal's.", "An elastically stable crystal can still have unstable vibrations.", "The values leave out spin–orbit coupling.", "The remaining notes are on the crystal's structure and ground state.", "The gap in r²SCAN is typically 20 to 30% too narrow, by our tests."], "caution": "Some of these results are doubtful; see the notes after them.", "structure": {"cell": {"a": 4.91, "b": 8.693, "c": 16.613}, "sites": [["Na", "4a", 0.18, 0.0179, 0.3908], ["W", "4a", 0.1116, 0.1091, 0.6547], ["W", "4a", 0.1389, 0.6178, 0.4567], ["As", "4a", 0.1308, 0.2292, 0.2293], ["O", "4a", 0.0131, 0.2709, 0.1381], ["O", "4a", 0.048, 0.7514, 0.8991], ["O", "4a", 0.1048, 0.649, 0.7457], ["O", "4a", 0.1048, 0.7521, 0.1965], ["O", "4a", 0.1295, 0.4466, 0.8708], ["O", "4a", 0.1356, 0.9726, 0.0822], ["O", "4a", 0.1542, 0.2028, 0.9781], ["O", "4a", 0.2195, 0.4987, 0.0285], ["O", "4a", 0.2206, 0.0453, 0.2437]], "relaxed_in": "r²SCAN", "starting_structure": "a calculated one from the Materials Project"}, "values": {"bulk_modulus_GPa": 49.4, "shear_modulus_GPa": 36.0, "young_modulus_GPa": 86.9, "poisson_ratio": 0.21, "elastically_stable": true, "elastic_constants_GPa": {"C11": 125, "C12": 28.2, "C13": 27.2, "C22": 70.5, "C23": 42.7, "C33": 61.9, "C44": 53.6, "C55": 55.2, "C66": 49.0}, "density_g_per_cm3": 5.71, "hydrostatic_bulk_modulus_GPa": 48.4, "bulk_modulus_bounds_GPa": [48.4, 50.4], "shear_modulus_bounds_GPa": [29.8, 42.2], "universal_anisotropy_index": 2.1, "bulk_over_shear_modulus": 1.37, "young_moduli_along_x_y_z_GPa": [111, 40.3, 35.1], "linear_compressibilities_along_x_y_z_per_TPa": [4.42, 6.54, 9.7], "longitudinal_sound_speed_km_per_s": 4.13, "transverse_sound_speed_km_per_s": 2.51, "mean_sound_speed_km_per_s": 2.77, "debye_temperature_K": 346, "minimum_lattice_thermal_conductivity_W_per_m_K": 0.89}, "ground_state": {"method": "r²SCAN", "program": "dft", "energy_above_hull_meV_per_atom": 0, "magnetic_order": "none"}, "notes_on_the_results": {"notes": ["The crystal is so anisotropic that its polycrystal's shear modulus, and what follows from that, is only a rough guide."]}, "run_times": {"this_property": ["r²SCAN relaxation in a fixed cell for the elastic constants, 7 runs (52 atoms, 24 k-points): from 27 s (5 steps) to 4.3 min (9 steps) on 16 vCPUs, summing to 15 min."]}}